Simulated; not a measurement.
{"material": "amorphous Ga₀.₉Y₀.₁O₀.₉₁N₀.₃₉ on monolayer WSe₂", "family": "amorphous insulators on monolayer channels", "design": {"channel": "WSe2", "host": "Ga", "guest": "Y", "share": 0.1, "nitrogen": 0.3}, "what": "one periodic stack of amorphous Ga₀.₉Y₀.₁O₀.₉₁N₀.₃₉ and monolayer WSe₂, with two interfaces", "formula": "Ga58W12Y6H8N26O61Se24", "method": "A stack is periodic, with one perfect trigonal prismatic sheet of 12 formula units between the two faces of a film of the insulator. The film was melted and quenched alone by the learned potential PET-MAD, with every mass set to 25 u, and four hydrogens on each face, which extra anions balance (two H₂O in an oxide). Restraints kept it within 21 Å, the anions apart, and each hydrogen on an anion near its face. That potential, with D3's dispersion, laid the sheet on the film and set the stack's height. Then r²SCAN+rVV10 relaxed its atoms for up to about eight steps at Γ, and r²SCAN at one other k-point lined up the sheet and the film's middle by the potentials at their atoms. The insulator's edges are medians over 6 cells of the glass alone, which PET-MAD quenched and r²SCAN relaxed. They are from PBE0 with 1/ε∞ of exact exchange, in one snapshot of PET-MAD's zero-point and 300 K vibrations. The sheet is cut from the 2H crystal, as r²SCAN+rVV10 relaxes that. Its edges are the free sheet's in HSE06, each moved as spin–orbit coupling moves r²SCAN's. The code is our DFT code, but for the crystal, the spin–orbit shifts and the glass's ε∞, which are VASP's.", "check_against_measurements": {"summary": "This method failed its check, against 20 barriers for holes by photoemission on MoS₂ and WS₂ of one or more layers. A change of insulator was 1.31 eV off (root mean square), where 0.5 was allowed and predicting no change gives 1.28. The values were 1.0 eV off, and the worst, one each of TiO₂ and ZnO, 2.5 eV. Three changes of channel on silica were 0.95 eV off, against 0.57. Six conduction edges by internal photoemission were from 0.4 eV too low to 1.4 eV too high. These figures are from before hydrogen was tethered to the anions in the melt. The channel's gap, which the barrier for electrons subtracts, is unchecked, as are the density, the permittivity and the bonds.", "properties": {}}, "caveats": ["The barriers rest on the dipoles of the film's faces, which the potential and the assumed amount of hydrogen set, and the standard errors leave that out. The potential feels no long-range field, and nothing keeps a film unpolarised. So a stack's barriers are for the film's middle, between faces whose own can differ by 2 eV. An insulator that is grown on a sheet may meet it quite differently, and its screening of the sheet's gap isn't included.", "A stack has a gap if r²SCAN gives it over 0.3 eV at its one k-point. The others are averaged in, and the mean is unsound if they are the majority.", "By our own rule, a cell is partly crystallised if its cations' strongest Bragg peak is over half a perfect crystal's. Glassy ones have 0.15 to 0.4 of it, and some lie between.", "The hybrid's gaps of these glasses can miss those of real films by about 2 eV either way. Silica's is 9.9 eV against a measured 8.9 (Afanas'ev and Stesmans, 2000).", "The quick quench leaves defects in some films, such as molecules of water, or silicon with under four anions."], "this_stack": {"electron_barrier_ev": -0.228, "hole_barrier_ev": 1.994, "r2scan_gap_at_one_k_point_ev": 1.796}, "mean_of_all_stacks": {"electron_barrier_ev": -0.266, "hole_barrier_ev": 2.03, "percent_with_a_gap": 93.75}, "partly_crystallised": false, "strongest_bragg_peak_of_the_cations": 0.162, "closest_pair_across_without_hydrogen": {"atoms": "Se–N", "angstrom": 3.02}, "hydrogens_on_no_anion": 0, "oxygens_with_two_or_more_hydrogens": 0, "quench_ps": 15.3, "structure_from_learned_potential": {"lattice_angstrom": [[11.424, 0.0, 0.0], [-5.712, 9.894, 0.0], [0.0, 0.0, 26.711]], "sites_fractional": [["W", 0.1564, 0.6599, 0.0574], ["Se", 0.8237, 0.3277, 0.9941], ["Se", 0.8223, 0.3245, 0.1191], ["W", 0.323, 0.9923, 0.0565], ["Se", 0.9877, 0.6597, 0.9964], ["Se", 0.9894, 0.6591, 0.1196], ["W", 0.155, 0.1577, 0.0561], ["Se", 0.8227, 0.8248, 0.9949], ["Se", 0.8224, 0.8264, 0.1197], ["W", 0.3231, 0.4924, 0.0567], ["Se", 0.9886, 0.1583, 0.9938], ["Se", 0.9895, 0.1586, 0.1189], ["W", 0.4895, 0.8267, 0.0567], ["Se", 0.156, 0.4921, 0.9954], ["Se", 0.1558, 0.4917, 0.119], ["W", 0.4894, 0.325, 0.0566], ["Se", 0.1555, 0.991, 0.9943], ["Se", 0.1575, 0.9936, 0.1191], ["W", 0.656, 0.6592, 0.0574], ["Se", 0.3232, 0.3257, 0.9942], ["Se", 0.3212, 0.324, 0.1181], ["W", 0.8228, 0.9925, 0.0566], ["Se", 0.4901, 0.6593, 0.9947], ["Se", 0.4887, 0.66, 0.1189], ["W", 0.6575, 0.159, 0.0557], ["Se", 0.3218, 0.8248, 0.9944], ["Se", 0.3234, 0.8269, 0.1193], ["W", 0.8218, 0.4918, 0.0575], ["Se", 0.4896, 0.159, 0.9938], ["Se", 0.4921, 0.1584, 0.1175], ["W", 0.9894, 0.8268, 0.0576], ["Se", 0.6557, 0.4924, 0.9953], ["Se", 0.6549, 0.4913, 0.1196], ["W", 0.9884, 0.3244, 0.0567], ["Se", 0.6563, 0.9914, 0.9938], ["Se", 0.6565, 0.9932, 0.1188], ["Ga", 0.7794, 0.5628, 0.4244], ["O", 0.5448, 0.2256, 0.3844], ["N", 0.1022, 0.0595, 0.3817], ["O", 0.7169, 0.4485, 0.7904], ["Ga", 0.2453, 0.1211, 0.2651], ["O", 0.2198, 0.5058, 0.723], ["O", 0.8902, 0.8236, 0.3341], ["O", 0.4727, 0.7731, 0.6836], ["Y", 0.3012, 0.4498, 0.7975], ["O", 0.7533, 0.9913, 0.6216], ["Ga", 0.6446, 0.4039, 0.5344], ["Ga", 0.8783, 0.442, 0.596], ["Ga", 0.503, 0.1182, 0.7415], ["O", 0.7288, 0.6829, 0.8057], ["O", 0.6682, 0.0694, 0.4074], ["Ga", 0.7403, 0.8443, 0.315], ["O", 0.1323, 0.0151, 0.8362], ["O", 0.452, 0.4753, 0.2249], ["O", 0.4919, 0.5151, 0.5497], ["Ga", 0.5265, 0.8949, 0.5378], ["O", 0.3467, 0.6991, 0.2564], ["Y", 0.5257, 0.8392, 0.4233], ["O", 0.3247, 0.5098, 0.6267], ["Ga", 0.958, 0.8816, 0.402], ["N", 0.1311, 0.7489, 0.3214], ["Ga", 0.4974, 0.1494, 0.2624], ["O", 0.0124, 0.2433, 0.5875], ["Ga", 0.6516, 0.8471, 0.6664], ["N", 0.8559, 0.1414, 0.4997], ["Y", 0.3297, 0.1273, 0.4085], ["Ga", 0.3846, 0.5779, 0.6895], ["O", 0.675, 0.1523, 0.7695], ["N", 0.109, 0.4574, 0.3143], ["O", 0.2764, 0.2762, 0.6663], ["O", 0.8081, 0.4127, 0.4056], ["O", 0.0113, 0.0154, 0.6403], ["O", 0.8542, 0.9515, 0.4306], ["O", 0.2948, 0.0651, 0.4919], ["Ga", 0.0832, 0.6917, 0.66], ["Ga", 0.2865, 0.193, 0.7226], ["Ga", 0.0055, 0.7939, 0.2898], ["O", 0.2605, 0.7867, 0.6357], ["O", 0.9689, 0.253, 0.4023], ["Ga", 0.116, 0.2073, 0.6329], ["Ga", 0.0484, 0.5259, 0.487], ["N", 0.4414, 0.598, 0.4357], ["Ga", 0.3848, 0.8799, 0.6849], ["O", 0.5736, 0.8487, 0.8094], ["O", 0.2528, 0.9045, 0.4045], ["O", 0.723, 0.8928, 0.7312], ["Ga", 0.189, 0.6317, 0.2934], ["Ga", 0.0231, 0.066, 0.318], ["O", 0.4015, 0.3198, 0.4647], ["Ga", 0.2504, 0.5059, 0.4347], ["Ga", 0.4722, 0.621, 0.2593], ["N", 0.7549, 0.2495, 0.6024], ["O", 0.904, 0.4063, 0.5247], ["O", 0.4309, 0.8482, 0.3447], ["O", 0.9565, 0.8276, 0.7464], ["O", 0.912, 0.8962, 0.5381], ["O", 0.6572, 0.5198, 0.3693], ["Ga", 0.3994, 0.3913, 0.6096], ["O", 0.3453, 0.072, 0.3142], ["O", 0.1673, 0.2377, 0.7647], ["O", 0.0977, 0.6691, 0.5296], ["O", 0.3104, 0.8816, 0.8502], ["Ga", 0.5813, 0.6998, 0.563], ["N", 0.1065, 0.5566, 0.4185], ["Ga", 0.3934, 0.8202, 0.8042], ["Ga", 0.53, 0.5846, 0.3747], ["O", 0.4953, 0.0211, 0.5698], ["N", 0.2608, 0.627, 0.8136], ["Ga", 0.85, 0.6489, 0.7647], ["Ga", 0.0523, 0.4247, 0.6879], ["Ga", 0.0743, 0.1255, 0.8242], ["O", 0.0955, 0.63, 0.8973], ["O", 0.7552, 0.5642, 0.7054], ["N", 0.5904, 0.0572, 0.267], ["Ga", 0.8157, 0.9616, 0.4994], ["O", 0.2492, 0.2604, 0.5737], ["Ga", 0.0357, 0.2603, 0.5198], ["O", 0.1191, 0.1818, 0.4841], ["Ga", 0.8548, 0.1765, 0.6306], ["O", 0.071, 0.9755, 0.2687], ["Ga", 0.6778, 0.3674, 0.3461], ["Ga", 0.5089, 0.8684, 0.2787], ["Ga", 0.9217, 0.5402, 0.8717], ["Ga", 0.3056, 0.9036, 0.3389], ["O", 0.1794, 0.2283, 0.2935], ["N", 0.3822, 0.9282, 0.7529], ["N", 0.489, 0.5605, 0.7432], ["Ga", 0.8614, 0.9083, 0.6025], ["O", 0.2335, 0.3631, 0.3932], ["N", 0.6267, 0.2353, 0.4959], ["Ga", 0.8279, 0.0781, 0.3952], ["O", 0.91, 0.6686, 0.2434], ["Ga", 0.5058, 0.5055, 0.4789], ["Ga", 0.6192, 0.7305, 0.7709], ["O", 0.4464, 0.9206, 0.4801], ["N", 0.9007, 0.1188, 0.8072], ["N", 0.4637, 0.26, 0.7439], ["Ga", 0.7284, 0.5925, 0.6378], ["O", 0.1288, 0.298, 0.8572], ["Ga", 0.4534, 0.0753, 0.5099], ["Ga", 0.766, 0.219, 0.5294], ["Ga", 0.0988, 0.2001, 0.4173], ["N", 0.3738, 0.1556, 0.2183], ["Ga", 0.229, 0.394, 0.3236], ["O", 0.5464, 0.4596, 0.6519], ["Ga", 0.0306, 0.9036, 0.6863], ["Ga", 0.6639, 0.524, 0.8437], ["O", 0.4464, 0.7447, 0.577], ["Ga", 0.2831, 0.2121, 0.5143], ["N", 0.6923, 0.5483, 0.4849], ["Ga", 0.5672, 0.4421, 0.7227], ["N", 0.6356, 0.8317, 0.5087], ["Ga", 0.0981, 0.5776, 0.7746], ["N", 0.967, 0.3947, 0.7557], ["O", 0.5028, 0.272, 0.5767], ["Ga", 0.7953, 0.3367, 0.791], ["N", 0.8435, 0.0462, 0.3232], ["Y", 0.9216, 0.7066, 0.5269], ["Ga", 0.7541, 0.1399, 0.2988], ["O", 0.9844, 0.6428, 0.8093], ["N", 0.6198, 0.7941, 0.2626], ["O", 0.4144, 0.5192, 0.3196], ["N", 0.7851, 0.533, 0.581], ["O", 0.6379, 0.7711, 0.3724], ["O", 0.8093, 0.3072, 0.3262], ["Ga", 0.9913, 0.2306, 0.7495], ["O", 0.1172, 0.7046, 0.7272], ["Y", 0.1599, 0.8833, 0.7872], ["Ga", 0.9596, 0.277, 0.8533], ["O", 0.1629, 0.4486, 0.5015], ["Y", 0.2344, 0.6172, 0.5838], ["O", 0.9815, 0.7663, 0.6388], ["O", 0.51, 0.0714, 0.6716], ["O", 0.4773, 0.4627, 0.8513], ["Ga", 0.9781, 0.4058, 0.3675], ["O", 0.7789, 0.5556, 0.894], ["Ga", 0.563, 0.1703, 0.6135], ["N", 0.0362, 0.5189, 0.6342], ["N", 0.702, 0.7431, 0.6217], ["Ga", 0.6705, 0.2277, 0.4291], ["O", 0.6047, 0.3374, 0.2815], ["N", 0.9537, 0.7264, 0.4303], ["N", 0.9903, 0.2343, 0.6802], ["N", 0.8566, 0.3531, 0.8589], ["Ga", 0.7175, 0.0123, 0.7825], ["Ga", 0.1055, 0.7235, 0.4002], ["O", 0.1961, 0.0099, 0.7158], ["H", 0.4784, 0.4969, 0.1903], ["H", 0.872, 0.7012, 0.2187], ["H", 0.5662, 0.3913, 0.2693], ["H", 0.4081, 0.2452, 0.2004], ["H", 0.2293, 0.6284, 0.8495], ["H", 0.1056, 0.5831, 0.9254], ["H", 0.4442, 0.4143, 0.8825], ["H", 0.2631, 0.8202, 0.8776]]}, "structure_after_r2scan": {"lattice_angstrom": [[11.424, 0.0, 0.0], [-5.712, 9.894, 0.0], [0.0, 0.0, 26.711]], "sites_fractional": [["W", 0.0988, 0.5753, 0.0563], ["Se", 0.7653, 0.2421, 0.993], ["Se", 0.765, 0.2404, 0.1186], ["W", 0.2653, 0.9088, 0.056], ["Se", 0.9298, 0.5737, 0.9948], ["Se", 0.9318, 0.5746, 0.1189], ["W", 0.0986, 0.0746, 0.0555], ["Se", 0.7655, 0.7414, 0.9933], ["Se", 0.7652, 0.7417, 0.1188], ["W", 0.2646, 0.4081, 0.0554], ["Se", 0.9314, 0.0746, 0.9932], ["Se", 0.9321, 0.0752, 0.1181], ["W", 0.4334, 0.7431, 0.0562], ["Se", 0.0981, 0.4088, 0.993], ["Se", 0.0985, 0.408, 0.1183], ["W", 0.4314, 0.241, 0.056], ["Se", 0.0983, 0.9074, 0.9931], ["Se", 0.0991, 0.9092, 0.1187], ["W", 0.599, 0.5751, 0.0559], ["Se", 0.2655, 0.2415, 0.9929], ["Se", 0.2639, 0.2417, 0.1179], ["W", 0.7649, 0.9077, 0.056], ["Se", 0.4326, 0.5757, 0.9934], ["Se", 0.4308, 0.5751, 0.1178], ["W", 0.5994, 0.0746, 0.0554], ["Se", 0.2675, 0.7432, 0.9944], ["Se", 0.2658, 0.7425, 0.1188], ["W", 0.7643, 0.4071, 0.0564], ["Se", 0.432, 0.075, 0.993], ["Se", 0.4335, 0.0741, 0.1177], ["W", 0.9318, 0.742, 0.0563], ["Se", 0.5981, 0.4077, 0.9935], ["Se", 0.5981, 0.4077, 0.1185], ["W", 0.9317, 0.2419, 0.0557], ["Se", 0.5993, 0.908, 0.993], ["Se", 0.5994, 0.9092, 0.1188], ["Ga", 0.7954, 0.5839, 0.4244], ["O", 0.561, 0.2463, 0.3838], ["N", 0.1211, 0.0801, 0.3821], ["O", 0.7249, 0.4667, 0.7909], ["Ga", 0.2648, 0.1413, 0.2648], ["O", 0.2281, 0.5261, 0.7234], ["O", 0.9078, 0.8405, 0.3349], ["O", 0.4816, 0.7945, 0.6824], ["Y", 0.3072, 0.4686, 0.7976], ["O", 0.7645, 0.0093, 0.6213], ["Ga", 0.6595, 0.4214, 0.533], ["Ga", 0.8902, 0.4615, 0.5963], ["Ga", 0.511, 0.1381, 0.742], ["O", 0.7341, 0.6994, 0.806], ["O", 0.6858, 0.09, 0.4051], ["Ga", 0.7608, 0.8656, 0.3159], ["O", 0.1414, 0.035, 0.836], ["O", 0.4988, 0.4972, 0.2292], ["O", 0.5023, 0.5344, 0.5497], ["Ga", 0.5402, 0.9146, 0.5361], ["O", 0.3671, 0.7144, 0.2566], ["Y", 0.5382, 0.8604, 0.4219], ["O", 0.3344, 0.5324, 0.6271], ["Ga", 0.9769, 0.9022, 0.4022], ["N", 0.1492, 0.768, 0.3213], ["Ga", 0.5168, 0.1688, 0.2633], ["O", 0.0244, 0.2621, 0.5877], ["Ga", 0.6612, 0.8657, 0.6662], ["N", 0.8716, 0.16, 0.4996], ["Y", 0.3466, 0.146, 0.409], ["Ga", 0.3924, 0.6005, 0.6902], ["O", 0.6833, 0.1711, 0.7692], ["N", 0.1272, 0.4771, 0.3154], ["O", 0.2839, 0.2984, 0.6677], ["O", 0.8236, 0.4346, 0.405], ["O", 0.0205, 0.0335, 0.6409], ["O", 0.8741, 0.9724, 0.4313], ["O", 0.3135, 0.0873, 0.4917], ["Ga", 0.0914, 0.7106, 0.6612], ["Ga", 0.2931, 0.2114, 0.7234], ["Ga", 0.0235, 0.8135, 0.2901], ["O", 0.2686, 0.8078, 0.6364], ["O", 0.9868, 0.2729, 0.4025], ["Ga", 0.124, 0.2249, 0.6343], ["Ga", 0.0635, 0.5438, 0.487], ["N", 0.4574, 0.6199, 0.4357], ["Ga", 0.3943, 0.9017, 0.6851], ["O", 0.5806, 0.8666, 0.8094], ["O", 0.2708, 0.9232, 0.4044], ["O", 0.7306, 0.9113, 0.7313], ["Ga", 0.2093, 0.6509, 0.2939], ["Ga", 0.0436, 0.0887, 0.3183], ["O", 0.4186, 0.3416, 0.4653], ["Ga", 0.2661, 0.5249, 0.435], ["Ga", 0.496, 0.6384, 0.2599], ["N", 0.7678, 0.2691, 0.602], ["O", 0.9192, 0.4273, 0.5252], ["O", 0.4456, 0.8655, 0.3441], ["O", 0.9625, 0.8442, 0.7469], ["O", 0.9245, 0.9133, 0.5387], ["O", 0.6737, 0.5419, 0.3693], ["Ga", 0.405, 0.4156, 0.6103], ["O", 0.3637, 0.0921, 0.3142], ["O", 0.173, 0.2558, 0.7649], ["O", 0.1112, 0.688, 0.5293], ["O", 0.3185, 0.9012, 0.8506], ["Ga", 0.5916, 0.7188, 0.5629], ["N", 0.1225, 0.5759, 0.4186], ["Ga", 0.4004, 0.8391, 0.8046], ["Ga", 0.5477, 0.6076, 0.3754], ["O", 0.5124, 0.04, 0.5696], ["N", 0.2678, 0.6463, 0.8142], ["Ga", 0.8552, 0.6652, 0.7652], ["Ga", 0.0605, 0.4433, 0.6889], ["Ga", 0.0822, 0.1449, 0.825], ["O", 0.0991, 0.6448, 0.8979], ["O", 0.7609, 0.5814, 0.7054], ["N", 0.6086, 0.0747, 0.2676], ["Ga", 0.8302, 0.9798, 0.4995], ["O", 0.262, 0.2785, 0.5744], ["Ga", 0.0518, 0.278, 0.5202], ["O", 0.1367, 0.2011, 0.4847], ["Ga", 0.8654, 0.1943, 0.6304], ["O", 0.0906, 0.9958, 0.27], ["Ga", 0.694, 0.3898, 0.3457], ["Ga", 0.5272, 0.8855, 0.2786], ["Ga", 0.9252, 0.5576, 0.8726], ["Ga", 0.3221, 0.9235, 0.3384], ["O", 0.1994, 0.2496, 0.2934], ["N", 0.3911, 0.948, 0.7532], ["N", 0.4971, 0.58, 0.7423], ["Ga", 0.8712, 0.9241, 0.6029], ["O", 0.2519, 0.3827, 0.3937], ["N", 0.6472, 0.2578, 0.4945], ["Ga", 0.8461, 0.0975, 0.396], ["O", 0.9304, 0.6873, 0.2438], ["Ga", 0.521, 0.5271, 0.4792], ["Ga", 0.6268, 0.749, 0.7711], ["O", 0.4684, 0.95, 0.4785], ["N", 0.9072, 0.1368, 0.8079], ["N", 0.4706, 0.2788, 0.7443], ["Ga", 0.7359, 0.6085, 0.6372], ["O", 0.1353, 0.3171, 0.8573], ["Ga", 0.4737, 0.1032, 0.5112], ["Ga", 0.783, 0.2396, 0.5292], ["Ga", 0.1169, 0.22, 0.418], ["N", 0.3924, 0.1695, 0.2183], ["Ga", 0.247, 0.4136, 0.3244], ["O", 0.5545, 0.4711, 0.6503], ["Ga", 0.0379, 0.9214, 0.6871], ["Ga", 0.6684, 0.5403, 0.8439], ["O", 0.4544, 0.762, 0.5742], ["Ga", 0.3018, 0.2334, 0.5153], ["N", 0.7071, 0.5686, 0.4849], ["Ga", 0.5722, 0.4597, 0.7219], ["N", 0.6502, 0.8507, 0.5087], ["Ga", 0.104, 0.5963, 0.776], ["N", 0.9752, 0.4128, 0.7568], ["O", 0.5148, 0.2824, 0.5722], ["Ga", 0.8021, 0.3546, 0.7918], ["N", 0.8632, 0.0662, 0.3242], ["Y", 0.9359, 0.7257, 0.5271], ["Ga", 0.7709, 0.158, 0.3005], ["O", 0.9901, 0.661, 0.8101], ["N", 0.6402, 0.8133, 0.2633], ["O", 0.4315, 0.5395, 0.3203], ["N", 0.7956, 0.5507, 0.5807], ["O", 0.6558, 0.7939, 0.3728], ["O", 0.8266, 0.3263, 0.3267], ["Ga", 0.9971, 0.2475, 0.7501], ["O", 0.1253, 0.7232, 0.7282], ["Y", 0.1665, 0.9012, 0.788], ["Ga", 0.9665, 0.2967, 0.8533], ["O", 0.1773, 0.4665, 0.5012], ["Y", 0.2441, 0.6409, 0.5846], ["O", 0.9895, 0.7844, 0.6394], ["O", 0.5183, 0.0926, 0.6717], ["O", 0.4814, 0.4774, 0.85], ["Ga", 0.9949, 0.4247, 0.3677], ["O", 0.7812, 0.5712, 0.895], ["Ga", 0.5765, 0.1887, 0.6131], ["N", 0.046, 0.5386, 0.6353], ["N", 0.7101, 0.7603, 0.6221], ["Ga", 0.6876, 0.2476, 0.4278], ["O", 0.6228, 0.3577, 0.2811], ["N", 0.9707, 0.7462, 0.4306], ["N", 0.9977, 0.2527, 0.6808], ["N", 0.8616, 0.3705, 0.8599], ["Ga", 0.7246, 0.0304, 0.7828], ["Ga", 0.1224, 0.7426, 0.4003], ["O", 0.2038, 0.0283, 0.7162], ["H", 0.538, 0.5188, 0.1962], ["H", 0.8798, 0.7108, 0.2212], ["H", 0.5847, 0.4111, 0.267], ["H", 0.4239, 0.2532, 0.1969], ["H", 0.2386, 0.6491, 0.8504], ["H", 0.1073, 0.5928, 0.9245], ["H", 0.4462, 0.4258, 0.8805], ["H", 0.272, 0.8424, 0.8786]]}, "definitions": "The barrier for holes is the channel's valence edge less the insulator's, and that for electrons is the insulator's conduction edge less the channel's. By our own rule, the glass's valence edge passes over one filled level for every 20 anions, which in oxides usually puts it 0.2 to 0.7 eV under the highest, and with nitrogen can put it further. Its conduction edge passes over up to as many empty levels that are spread over fewer than ten atoms.", "run_times": ["r²SCAN and HSE06 on the channel in our DFT code, 2 runs (3 to 12 atoms): 24 to 45 s each on 16 vCPUs (AMD EPYC, Intel Xeon).", "melt, quench and vibrations of the glass with PET-MAD, 6 runs (122 atoms): 3,070 to 3,179 s each on 4 vCPUs (AMD EPYC).", "r²SCAN relaxation of the glass in our DFT code, 6 runs (122 atoms): 393 to 597 s each on 16 vCPUs (AMD EPYC).", "levels of the glass in our DFT code, once with HSE06 and twice with dielectric-dependent PBE0, 6 runs (122 atoms): 424 to 635 s each on 16 vCPUs (AMD EPYC).", "melt and quench of the film with PET-MAD, 16 runs (159 atoms): 1,515 to 3,329 s each on 4 vCPUs (AMD EPYC, Intel Xeon).", "relaxation of the sheet on the film with PET-MAD and D3, 16 runs (195 atoms): 482 to 819 s each on 4 vCPUs (AMD EPYC, Intel Xeon).", "r²SCAN+rVV10 relaxation of the stack in our DFT code, 16 runs (195 atoms): 88 to 171 s each on 16 vCPUs (AMD EPYC, Intel Xeon)."]}